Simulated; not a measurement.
{"formula": "KMg(SO4)2", "space_group": "P-1", "property": "relaxed structure and formation energy", "method": {"name": "r²SCAN", "program": "dft", "known_error": "On oxides and halides in our tests, it missed measured formation enthalpies by 0.07 eV per atom and volumes by 1% on average. Its competing phases and elements may have used any of our builds. Put on one zero, their energies agreed within 0.13 meV per atom in nine of ten, but about one magnetic run in fifty ended in another state."}, "notes": ["A learned potential took the relaxation's first steps, and DFT finished it. No distortion of lower symmetry was looked for, except any that an order of spins or orbitals brings, so the crystal may be unstable against one.", "The hull is built from a list of measured and predicted phases of these elements, in the same method. Most of those were relaxed by a learned potential and then loosely by DFT, which in a few left the potential's cell as it was.", "A label such as O1 counts that element's sites, in the structure's order.", "The formation energy is relative to bcc K, hcp Mg, orthorhombic S₈ and O₂ molecules.", "Our list of phases has no other structure of this formula, so none was compared.", "By the formula's charges, its anions' p bands have holes, which r²SCAN tends to spread too far. A real crystal would probably trap those, on single anions or between two, and so have a wider gap.", "r²SCAN can choose the wrong magnetic order, or give one to a crystal that really has none."], "caution": "Some of these results are doubtful; see the notes after them.", "values": {"formation_energy_eV_per_atom": -1.826, "energy_above_hull_meV_per_atom": 70, "cohesive_energy_eV_per_atom": 4.43, "band_gap_eV": 0.3, "gap_is_direct": false, "least_direct_gap_eV": 0.38, "density_g_per_cm3": 2.6, "volume_Å3_per_atom": 13.62, "magnetic_order": "ferromagnetic", "kind_of_order_is_decided_in_this_method": false, "net_moment_μB_per_formula_unit": 1.0, "dimensions_of_bonding": 3, "is_polar": false, "nearest_neighbours_Å": {"S–O": 1.46, "Mg–O": 2.05, "K–O": 2.81}, "neighbours": {"K": "12 O at 2.81 to 3.22 Å [distorted KO₁₂ cuboctahedron]", "Mg": "6 O (2 at 2.05 and 4 at 2.06 Å) [MgO₆ octahedron, angles 87 to 93°]", "S": "4 O (1 at 1.46, 2 at 1.47 and 1 at 1.50 Å)", "O1, O2 and O4": "1 S at 1.46 to 1.47 Å, 1 Mg at 2.05 to 2.06 Å and 1 K at 2.82 to 3.10 Å", "O3": "1 S at 1.50 Å and 3 K (1 at 2.81, 1 at 2.90 and 1 at 3.22 Å)"}, "shortest_distances_of_other_pairs_Å": {"K–S": 3.43, "K–Mg": 3.68}, "lowest_mixture_of_other_formulas": [{"formula": "K2Mg2(SO4)3", "space_group": "P2_13", "share_of_atoms": 0.528, "formation_energy_eV_per_atom": -2.123, "structure_is_from": "the Materials Project"}, {"formula": "MgS2O7", "space_group": "P-1", "share_of_atoms": 0.278, "formation_energy_eV_per_atom": -1.793, "structure_is_from": "the Materials Project"}, {"formula": "K2S2O7", "space_group": "C2/c", "share_of_atoms": 0.153, "formation_energy_eV_per_atom": -1.808, "structure_is_from": "the Materials Project"}, {"formula": "O2", "space_group": "C2/m", "share_of_atoms": 0.042, "formation_energy_eV_per_atom": -0.028, "structure_is_from": "the Materials Project"}], "energy_above_that_mixture_meV_per_atom": 70}, "structure": {"cell": {"a": 5.05, "b": 5.069, "c": 7.362, "alpha": 85.84, "beta": 86.08, "gamma": 60.52}, "sites": [["K", "1a", 0, 0, 0], ["Mg", "1b", 0, 0, 0.5], ["S", "2i", 0.3512, 0.3513, 0.2714], ["O", "2i", 0.1132, 0.2724, 0.3299], ["O", "2i", 0.2757, 0.6485, 0.3346], ["O", "2i", 0.3494, 0.3695, 0.0672], ["O", "2i", 0.3486, 0.8857, 0.6703]], "relaxed_in": "r²SCAN", "before_relaxation": {"source": "a calculated one from the Alexandria database", "space_group": "P-3", "cell": {"a": 5.165, "c": 7.773}, "sites": [["K", "1a", 0, 0, 0], ["Mg", "1b", 0, 0, 0.5], ["S", "2d", "1/3", "2/3", 0.2779], ["O", "2d", "1/3", "2/3", 0.0871], ["O", "6g", 0.1195, 0.3606, 0.3388]]}}, "notes_on_the_results": {"notes": ["The crystal's relaxation began in space group P-3 with 12 atoms in the primitive cell, and didn't keep that symmetry.", "Through its 6 O, Mg shares corners with 6 S. Through its 4 O, S shares corners with 3 Mg. That count leaves out K.", "The magnetic order is undecided, since the lowest states are too close to rank with confidence.", "The gap depends on the order: in r²SCAN and on the same k-points, another state, with opposed spins and no net moment, has a gap that is 0.13 eV wider.", "The band gap is indirect, from a point near k = (0.36, −0.02, 0.25) to the zone-boundary point k = (0.5, 0.5, 0.5). Both edges of the gap belong to the minority spin. The least direct gap within one spin lies at the zone-boundary point k = (0.5, 0.5, 0.5). Here k is in the reciprocal axes of the conventional cell."]}, "run_times": {"relaxation_and_ground_state": ["The learned potential PET-MAD, first guess at the structure, which DFT may not use (12 atoms): 11 s on 4 vCPUs (AMD EPYC).", "r²SCAN single point, 5 runs (12 atoms): from 11 s (150 k-points, light settings) to 22 s (150 k-points, spin-polarised, light settings) on 4 vCPUs (Intel Xeon), summing to 84 s.", "r²SCAN single point, 11 runs (spin-polarised): from 7 s (24 atoms, 75 k-points, light settings) to 69 s (24 atoms, 324 k-points) on 16 vCPUs (Intel Xeon), summing to 4.3 min.", "r²SCAN relaxation, 3 runs (spin-polarised): from 19 s (12 atoms, 288 k-points, 7 steps) to 96 s (24 atoms, 120 k-points, 15 steps) on 16 vCPUs (Intel Xeon), summing to 2.2 min.", "r²SCAN single point with band energies, 3 runs (12 atoms, 288 k-points, spin-polarised): from 26 s (bands at 30 k-points) to 46 s (bands at 446 k-points) on 16 vCPUs (Intel Xeon), summing to 1.7 min.", "Together these used 2.3 vCPU-hours."]}}